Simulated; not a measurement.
{"formula": "SrNi2Rh", "space_group": "R3m", "property": "relaxed structure and formation energy", "method": {"name": "r²SCAN", "program": "dft", "known_error": "On magnetic metals in our tests, it missed measured formation enthalpies by 0.08 eV per atom and volumes by 2% on average. Its competing phases and elements may have used any of our builds. Put on one zero, their energies agreed within 0.13 meV per atom in nine of ten, but about one magnetic run in fifty ended in another state."}, "notes": ["A learned potential took the relaxation's first steps, and DFT finished it. No distortion of lower symmetry was looked for, except any that an order of spins or orbitals brings, so the crystal may be unstable against one.", "The hull is built from a list of measured and predicted phases of these elements, in the same method. Most of those were relaxed by a learned potential and then loosely by DFT, which in a few left the potential's cell as it was.", "In our tests the cohesive energies of 22 transition metals missed by 0.4 eV per atom on average, and a compound carries its elements' errors in proportion.", "The states at the Fermi level are averaged over about 0.1 eV.", "A label such as Ni1 counts that element's sites, in the structure's order.", "The formation energy is relative to fcc Sr (ferromagnetic in r²SCAN, unlike the real metal; the moments lower that metal by about 8 meV per Sr atom), ferromagnetic fcc Ni and fcc Rh.", "r²SCAN can give a metal moments that are too large, or that the real one lacks, and can choose the wrong order."], "caution": "Some of these results are doubtful; see the notes after them.", "values": {"formation_energy_eV_per_atom": -0.068, "energy_above_hull_meV_per_atom": 64, "cohesive_energy_eV_per_atom": 4.2, "band_gap_eV": 0.0, "states_at_fermi_level_per_eV_per_atom": 0.87, "unenhanced_sommerfeld_coefficient_mJ_per_K2_per_mol_of_atoms": 2.06, "density_g_per_cm3": 6.48, "volume_Å3_per_atom": 19.73, "magnetic_order": "ferromagnetic", "kind_of_order_is_decided_in_this_method": false, "net_moment_μB_per_formula_unit": 1.68, "dimensions_of_bonding": 3, "is_polar": true, "nearest_neighbours_Å": {"Ni–Ni": 2.42, "Ni–Rh": 2.43, "Sr–Ni": 2.85}, "neighbours": {"Sr": "10 Ni (1 at 2.85 and 9 at 3.39 to 3.57 Å) and 4 Rh (1 at 2.89 and 3 at 3.36 Å)", "Ni1": "3 Ni at 2.42 Å, 3 Rh at 2.46 Å and 4 Sr (1 at 2.85 and 3 at 3.39 Å)", "Ni2": "3 Ni at 2.42 Å, 3 Rh at 2.43 Å and 6 Sr (3 at 3.54 and 3 at 3.57 Å) [distorted icosahedron]", "Rh": "6 Ni (3 at 2.43 and 3 at 2.46 Å) and 4 Sr (1 at 2.89 and 3 at 3.36 Å)"}, "lowest_mixture_of_other_formulas": [{"formula": "Ni", "share_of_atoms": 0.417}, {"formula": "Sr2NiRh", "space_group": "R3m", "share_of_atoms": 0.333, "formation_energy_eV_per_atom": -0.188, "structure_is_from": "Alexandria"}, {"formula": "SrRh2", "space_group": "Fd-3m", "share_of_atoms": 0.25, "formation_energy_eV_per_atom": -0.278, "structure_is_from": "the Materials Project"}], "energy_above_that_mixture_meV_per_atom": 64}, "structure": {"cell": {"a": 4.174, "c": 15.69}, "sites": [["Sr", "3a", 0, 0, 0], ["Ni", "3a", 0, 0, 0.1817], ["Ni", "3a", 0, 0, 0.501], ["Rh", "3a", 0, 0, 0.8156]], "relaxed_in": "r²SCAN", "before_relaxation": {"source": "a calculated one from the Alexandria database", "space_group": "R3m", "cell": {"a": 4.206, "c": 15.662}, "sites": [["Sr", "3a", 0, 0, 0], ["Ni", "3a", 0, 0, 0.1844], ["Ni", "3a", 0, 0, 0.4958], ["Rh", "3a", 0, 0, 0.8133]]}}, "notes_on_the_results": {"notes": ["Another structure of this formula, one from Alexandria in space group R-3m, lies 16 meV per atom below the crystal. That structure has a formation energy of −0.084 eV per atom and 19.3 Å³ per atom, and is listed with 4 atoms in its primitive cell. On its own mesh of k-points, that structure's gap is zero in r²SCAN.", "The magnetic order is undecided, since the lowest states are too close to rank with confidence."]}, "run_times": {"relaxation_and_ground_state": ["The learned potential PET-OMat, first guess at the structure, which DFT may not use (4 atoms): 8 s on 4 vCPUs (Intel Xeon).", "r²SCAN single point, 12 runs: from 8 s (4 atoms, 500 k-points, light settings) to 28 s (8 atoms, 392 k-points, spin-polarised, light settings) on 4 vCPUs (Intel Xeon), summing to 4.0 min.", "r²SCAN single point, 10 runs (spin-polarised): from 6 s (8 atoms, 250 k-points, light settings) to 32 s (8 atoms, 1,728 k-points) on 16 vCPUs, summing to 2.4 min.", "r²SCAN relaxation, 4 runs (spin-polarised): from 9 s (4 atoms, 675 k-points, 6 steps) to 43 s (4 atoms, 3,456 k-points, 5 steps) on 16 vCPUs, summing to 2.1 min.", "r²SCAN single point with band energies (4 atoms, 3,456 k-points, bands at 264 k-points, spin-polarised): 13 s on 16 vCPUs (AMD EPYC).", "Together these used 92 vCPU-minutes."]}}